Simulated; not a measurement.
{"formula": "Pb3I4Br2", "space_group": "R-3m", "property": "electric field gradients and quadrupole couplings", "method": {"name": "r²SCAN+rVV10", "program": "dft", "known_error": "In our tests on 74 crystals, 83 quadrupole couplings of various elements lay typically 10% from the measured ones, and within 25% four times in five, though small ones can be far off."}, "notes": ["The gradients are for atoms at rest. Vzz is the tensor's principal value of largest size. A coupling is the size of eQVzz/h, for the isotope's tabulated quadrupole moment Q (Stone, IAEA, INDC(NDS)-0833, 2021). A site's number counts its element's sites in the structure's order.", "Spin–orbit coupling is left out, which can move the gradients at and beside Pb and I. In our tests it moved some heavy elements' by next to nothing, and Bi's in Bi₂Se₃ by over half.", "We haven't compared a gradient at Pb1 and Pb2 with measurement, so the known error doesn't cover it.", "The remaining notes are on the crystal's structure and ground state.", "Without spin–orbit coupling, the gap in r²SCAN+rVV10 of a halide of Tl or Pb is typically about 10% too narrow.", "With spin–orbit coupling a gap in r²SCAN+rVV10 is usually too narrow, so it needn't be nearer the real one than the gap without."], "values": {"sites": {"Pb1": {"Vzz_1e21_V_per_m2": 0.81, "asymmetry": 0.0}, "Pb2": {"Vzz_1e21_V_per_m2": 3.67, "asymmetry": 0.0}, "I1": {"Vzz_1e21_V_per_m2": 1.44, "asymmetry": 0.0, "isotope": "127I", "quadrupole_coupling_size_MHz": 24.0, "highest_NQR_line_MHz": 7.19}, "I2": {"Vzz_1e21_V_per_m2": 2.97, "asymmetry": 0.0, "isotope": "127I", "quadrupole_coupling_size_MHz": 49.4, "highest_NQR_line_MHz": 14.8}, "Br": {"Vzz_1e21_V_per_m2": -3.93, "asymmetry": 0.0, "Vzz_axis": "along c", "isotope": "79Br", "quadrupole_coupling_size_MHz": 29.3, "highest_NQR_line_MHz": 14.7}}}, "structure": {"cell": {"a": 4.515, "c": 60.989}, "sites": [["Pb", "3a", 0, 0, 0], ["Pb", "6c", 0, 0, 0.4414], ["I", "6c", 0, 0, 0.1938], ["I", "6c", 0, 0, 0.3021], ["Br", "6c", 0, 0, 0.0821]], "relaxed_in": "r²SCAN+rVV10", "starting_structure": "a calculated one, made by putting other elements into a structure from the Materials Project or the Crystallography Open Database and relaxing it with the learned potential PET-OMat"}, "ground_state": {"method": "r²SCAN+rVV10", "program": "dft", "energy_above_hull_meV_per_atom": 16, "magnetic_order": "none"}, "notes_on_the_results": {"notes": ["By Löwdin's projections, Br's p orbital along the axis of Vzz holds 1.83 electrons, and the two across it 1.78 each on average. These counts move charge from anions to cations, so they compare only between sites with like neighbours, and to about 0.03 electron. In our tests an imbalance of under 0.2 electron followed the gradient poorly."]}, "run_times": {"this_property": ["r²SCAN+rVV10 single point with electric field gradients (9 atoms, 128 k-points): 24 s on 4 vCPUs (Intel Xeon).", "r²SCAN+rVV10 single point (9 atoms, 128 k-points): 28 s on 4 vCPUs (Intel Xeon).", "Together these used 3.5 vCPU-minutes."]}}